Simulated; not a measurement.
{"material": "amorphous Ta₅₁Al₂₆Ge₂₃ oxide", "nominal_atomic_percent": {"Al": 8.32, "Ge": 7.36, "O": 68.0, "Ta": 16.32}, "how_its_cells_were_made": "The learned potential PET-MAD-S 1.6 cooled 6 melts of about 100 atoms (starting temperature 4100 to 4300 K) at 91 to 95 K/ps, with its pressure corrected to DFT's, to 45% of their starting temperature, and then to 300 K in a few ps. VASP, in r²SCAN+rVV10 without spin, then relaxed each glass's atoms and volume at 0 K. Springs kept the hot anions from pairing. So fast a quench leaves more disorder than a real glass has, and the composition may really crystallise or unmix.", "cells": 6, "density": {"method": "The volume that VASP's r²SCAN+rVV10 gave after the learned potential's quench.", "known_error": "It was 4% from the measured density (root mean square) in 45 oxide glasses and dense films.", "g_per_cm3": 5.87}, "thermal_conductivity": {"method": "Calculated by the harmonic theory of Allen and Feldman, in r²SCAN+rVV10 without spin, by our plane-wave PAW DFT code. That relaxed each cell's atoms again at its volume, to 0.003 eV/Å, and found its force constants by perturbation theory, at 500 eV and Γ. They were interpolated to 4×4×4 wavevectors, with the long-ranged forces of the Born charges. A mode's diffusivity sums its couplings to the others by the heat flux, and we gave that sum's delta function a Gaussian's standard deviation of 1.1 to 1.3 meV, which is four spacings of the lower half of the modes. The modes have Bose–Einstein statistics, and the structure is frozen at every temperature. Anharmonicity, the long free paths of sound waves, any electrons' heat and a film's interfaces are left out.", "known_error": "It usually reads low, and it failed its check on films. For about 55 bulk oxide glasses at room temperature, it gave a median 0.8 of the measured value, and 0.65 to 1.1 for eight in ten. About a quarter of those were measured as diffusivities, which we multiplied by our own heat capacities. For 19 oxide and nitride films the median was 0.8 too, but that range was 0.5 to 1.6, and it predicted the changes between one laboratory's films no better than assuming none. In–Zn and In–Ga–Zn oxides read 0.45 to 0.75, and no oxide of Hf or Zr could be checked. Other temperatures are nearly unchecked, and the cold values can be much lower still, as Si₃N₄'s was at 100 K.", "numerical_tests": "In tests on three to fourteen oxide cells each, other k-points, a higher cutoff or HSE06 moved the value at 300 K by under 2%. Twice the atoms moved Al₂O₃'s by 2%, and SiO₂'s by −1 ± 8%. VASP's force constants, with our own sum, agreed within 3% in two cells.", "at_300_k_w_per_m_k": 0.666, "its_standard_error_over_the_cells": 0.01, "by_cell_at_300_k_w_per_m_k": {"1": 0.698, "2": 0.648, "3": 0.699, "4": 0.663, "5": 0.61, "6": 0.677}, "thermal_diffusivity_at_300_k_mm2_per_s": 0.308, "by_temperature_w_per_m_k": {"100 K": 0.348, "150 K": 0.468, "200 K": 0.554, "250 K": 0.618, "300 K": 0.666, "400 K": 0.732, "500 K": 0.772, "600 K": 0.797}}, "minimum_thermal_conductivity": {"method": "Cahill and Pohl's formula, for comparison, with the speeds of sound from Voigt's averages of VASP's r²SCAN+rVV10 elastic constants. For those a learned potential proposed how the ions follow a strain.", "known_error": "For about 75 oxides and nitrides, the value at 300 K was a median 1.0 times the measured one, and 0.7 to 1.6 for eight in ten. Such cells' Young's moduli average about a fifth under the measured ones, so the speeds are probably a tenth low.", "longitudinal_and_transverse_speeds_km_per_s": [4.27, 2.41], "at_300_k_w_per_m_k": 0.82, "at_high_temperature_w_per_m_k": 0.89}, "thermodynamics": {"method": "Our harmonic sums over the same r²SCAN+rVV10 modes of our DFT code, at constant volume.", "known_error": "They weren't checked against measurements. They leave out anharmonicity, expansion, the glass transition and the configurational entropy.", "heat_capacity_j_per_g_k": {"100 K": 0.152, "150 K": 0.226, "200 K": 0.286, "250 K": 0.332, "300 K": 0.368, "400 K": 0.417, "500 K": 0.447, "600 K": 0.466}, "vibrational_entropy_at_300_k_j_per_k_and_mole_of_atoms": 18.7, "zero_point_energy_mev_per_atom": 77.8}, "vibrations": {"method": "Our sums over the same harmonic r²SCAN+rVV10 modes and Allen–Feldman diffusivities of our DFT code, with the cells pooled. A participation ratio is 1 where all atoms share a mode's energy equally.", "known_error": "They weren't checked against measurements. In four cells of various glasses, VASP's wavenumbers agreed within about 5 cm⁻¹ (root mean square). So small a cell describes the lowest band poorly, and overstates a localised mode's participation ratio.", "columns": ["per cent of the modes", "their mean diffusivity in mm²/s", "per cent of the conductivity at 300 K", "their mean participation ratio at Γ", "per cent of the infrared intensity at Γ, by the Born charges of every cell"], "by_wavenumber_per_cm": {"0 to 100": [9.6, 0.533, 23.3, 0.25, 0.4], "100 to 200": [15.9, 0.35, 24.4, 0.37, 2.8], "200 to 300": [16.1, 0.32, 20.9, 0.41, 9.0], "300 to 400": [13.4, 0.269, 13.2, 0.37, 11.1], "400 to 500": [11.0, 0.169, 5.9, 0.25, 8.7], "500 to 600": [8.5, 0.14, 3.2, 0.18, 12.1], "600 to 700": [6.6, 0.187, 2.7, 0.16, 19.9], "700 to 800": [6.6, 0.251, 2.8, 0.18, 17.5], "800 to 900": [5.4, 0.296, 2.1, 0.18, 11.3], "900 to 1000": [5.3, 0.24, 1.3, 0.15, 5.9], "1000 to 1100": [1.8, 0.116, 0.2, 0.07, 1.3]}}, "dielectric_response": {"method": "Perturbation theory in r²SCAN+rVV10 by our DFT code, on a shifted 2×2×2 mesh, with the ions' part from the harmonic modes at Γ. One soft mode can dominate that part in a cell, so these are medians over every cell.", "known_error": "These weren't themselves checked against measurements. In 356 oxide cells both constants were a median 2% above those of a method in VASP, whose static constant erred by about 25% against measured oxides. That one was 1.6 to 1.8 times too high for five of nine films with much La or Zr, and only 0.4 to 0.6 of the four highest measured constants, those of Nb₂O₅, SrTa₂O₆, LaLuO₃ and a bismuth borate.", "electronic_dielectric_constant": 3.53, "static_dielectric_constant": 11.8, "mean_born_charges_e": {"Al": 3.15, "Ge": 3.67, "O": -2.13, "Ta": 5.61}}, "run_times": ["r²SCAN+rVV10 relaxation, perturbation theory with a field and Allen–Feldman sums in our DFT code, 6 runs (97 to 103 atoms): 458 to 770 s each on 16 vCPUs (AMD EPYC)."]}